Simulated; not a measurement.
{"material": "amorphous Ta₈₀Sr₂₀ oxide", "family": "amorphous high-κ oxides", "design": {"base": "Ta", "second": "Sr", "second_percent": 20, "third": null, "third_percent": 0, "fourth": null, "fourth_percent": 0, "nitrogen": 0}, "nominal_atomic_percent": {"O": 68.75, "Sr": 6.25, "Ta": 25.0}, "method": "One cell of this glass, which learned potentials quenched from the melt and DFT then relaxed. One cell's values scatter about the glass's. Springs kept the hot anions from pairing. So fast a quench leaves more disorder than a real glass has, and the composition may really crystallise or unmix. VASP then calculated the cells in r²SCAN+rVV10 at one k-point, without spin. A cell counts as relaxed if no force is over 0.15 eV/Å. A learned potential proposes how the ions follow a strain or a field, and directions in which it slides are pinned. That can leave one cell's modulus a fifth too high. The moduli are Voigt's averages, an upper bound. Neighbours are counted within 1.32 times the cation's usual distance to its three nearest anions, and their means are over the cations. The mean bond length averages each kind of bond's median. The formation energy is from the elements' crystals and molecules, whose runs had their own cutoff and k-meshes, with no correction. The electrons' responses are plain r²SCAN's. The spectrum is of independent electrons on a finer mesh, with the empty bands raised by HSE06's shift. Tauc's line is fitted where α is 30,000 to 200,000 per cm, and no gap is given where it ends well below the cells' lowest transitions. The index is at 633 nm, from ε∞ in a finite field, with that spectrum's dispersion.", "check_against_measurements": {"summary": "Against measurements on dense films and bulk glasses of oxides and oxynitrides, this method's mean error, and its root-mean-square error in a change, were: density 1% low and 5% (45 cases); Young's modulus 18% low and 21% (29 cases); index 1% high and 3% (34 cases); dielectric constant κ 3% low and 37% (76 cases); Tauc gap 13% low and 23% (31 cases, and 1 with no value). Over amorphous materials of all sorts, they were 1% high and 2% for 50 bond lengths, and 1% high and 13% for 53 coordination numbers. No formation energy or thermal conductivity was compared.", "properties": {"density": {"bar": "met", "least_change_taken_as_resolved": "12%"}, "Young's modulus": {"bar": "missed, with an error in a change of 21% (23% among films), against a bar of 11% and 64% for predicting no change", "least_change_taken_as_resolved": "26%"}, "refractive index": {"bar": "missed, with an error in a change of 4.1% among films, against a bar of 3.5% and 19% for predicting no change", "least_change_taken_as_resolved": "7%"}, "dielectric constant κ": {"bar": "missed, with an error in a change of 37% (45% among films), against a bar of 15% and 90% for predicting no change", "least_change_taken_as_resolved": "57%"}, "Tauc gap": {"bar": "missed, with an error in a change of 23%, against a bar of 9% and 39% for predicting no change", "least_change_taken_as_resolved": "26%"}, "mean bond length": {"bar": "missed, with an error in a change of 2.7% among films, against a bar of 2% and 22% for predicting no change", "least_change_taken_as_resolved": "4%"}, "mean coordination number": {"bar": "missed, with an error in a change of 13% (15% among films), against a bar of 10% and 69% for predicting no change", "least_change_taken_as_resolved": "17%"}}}, "atoms_in_the_cell": {"O": 66, "Sr": 6, "Ta": 24}, "density_g_per_cm3": 6.918, "mean_coordination": 5.833, "mean_bond_length_angstrom": 2.11, "formation_energy_ev_per_atom": -3.116, "static_dielectric_constant": 14.814, "refractive_index": 1.982, "tauc_gap_ev": 4.665, "electronic_dielectric_constant": 3.781, "hse06_gap_between_levels_at_gamma_ev": 4.516, "failures": ["It gave no elastic constants. They came out unstable, which this method's noise can cause."], "structure_from_the_learned_potential": {"cubic_cell_side_angstrom": 11.331, "positions_angstrom": {"O": [[5.276, 8.016, 7.163], [6.03, 2.764, 7.402], [0.941, 6.534, 8.363], [2.636, 8.747, 8.328], [2.931, 3.861, 0.496], [8.754, 8.614, 6.216], [10.583, 9.464, 3.933], [8.676, 3.696, 1.188], [10.381, 11.32, 6.103], [1.593, 4.43, 5.889], [11.28, 2.106, 4.447], [2.906, 0.351, 3.66], [11.316, 7.639, 5.765], [8.146, 10.095, 10.018], [4.352, 9.769, 4.995], [10.953, 0.863, 11.297], [2.959, 1.256, 1.273], [8.328, 1.886, 5.364], [10.301, 4.013, 5.665], [0.48, 11.052, 2.332], [3.405, 2.165, 8.613], [9.334, 10.087, 1.019], [10.39, 0.044, 8.735], [5.907, 3.108, 4.923], [0.276, 3.249, 1.313], [8.0, 5.745, 3.269], [3.044, 2.072, 5.843], [9.765, 5.315, 8.344], [5.845, 10.156, 2.235], [5.257, 7.24, 1.625], [10.501, 3.571, 10.347], [7.087, 10.875, 5.785], [1.955, 10.815, 6.218], [5.46, 0.718, 4.352], [11.273, 7.896, 1.514], [5.869, 4.221, 1.896], [7.04, 0.769, 8.073], [2.972, 9.145, 2.317], [4.482, 8.829, 10.947], [1.347, 3.885, 8.704], [0.127, 5.313, 3.33], [0.853, 5.601, 11.14], [7.549, 7.319, 8.916], [3.947, 4.469, 7.268], [2.527, 6.396, 1.831], [0.58, 1.9, 7.157], [8.198, 10.509, 3.495], [2.213, 10.497, 0.056], [2.704, 7.603, 5.763], [6.007, 2.058, 10.043], [7.657, 6.262, 0.167], [0.187, 9.376, 7.433], [9.194, 2.454, 7.795], [10.109, 6.601, 10.38], [2.205, 3.739, 3.176], [4.836, 0.468, 6.84], [6.295, 8.322, 4.474], [4.905, 5.925, 5.146], [2.181, 7.966, 10.893], [10.967, 9.247, 10.347], [9.555, 1.334, 2.213], [4.514, 10.912, 9.433], [7.578, 4.193, 9.493], [8.695, 1.531, 10.547], [7.16, 5.205, 6.697], [1.859, 11.205, 8.983]], "Sr": [[1.106, 7.625, 3.576], [6.941, 8.787, 0.499], [8.971, 6.093, 5.473], [7.086, 9.514, 7.854], [1.833, 1.937, 10.592], [4.417, 2.589, 2.762]], "Ta": [[6.313, 10.178, 3.985], [0.661, 3.872, 4.358], [1.693, 4.645, 1.465], [2.502, 3.321, 7.201], [10.024, 2.441, 0.657], [1.423, 7.835, 7.173], [10.057, 2.193, 6.055], [11.294, 4.984, 9.408], [2.281, 11.036, 1.954], [5.62, 4.462, 6.196], [6.556, 1.358, 5.921], [10.304, 9.386, 5.791], [7.442, 5.05, 1.703], [3.488, 0.16, 5.425], [9.797, 10.775, 10.424], [3.071, 9.703, 9.927], [5.053, 1.243, 8.688], [0.274, 7.634, 11.142], [4.726, 7.798, 5.514], [7.798, 2.346, 9.11], [8.361, 5.951, 9.677], [9.825, 10.841, 2.606], [0.621, 0.06, 7.625], [3.655, 7.828, 1.131]]}}, "structure_relaxed_by_dft": {"cubic_cell_side_angstrom": 11.245, "positions_angstrom": {"O": [[5.187, 7.885, 7.091], [5.906, 2.76, 7.346], [0.902, 6.508, 8.375], [2.619, 8.668, 8.241], [2.945, 3.792, 0.487], [8.631, 8.559, 6.24], [10.502, 9.377, 3.923], [8.623, 3.76, 1.252], [10.29, 0.019, 6.067], [1.575, 4.449, 5.848], [11.236, 2.045, 4.412], [2.876, 0.387, 3.601], [11.172, 7.556, 5.738], [8.084, 10.067, 9.909], [4.302, 9.682, 4.956], [10.866, 0.857, 11.238], [3.046, 1.143, 1.152], [8.27, 1.873, 5.303], [10.236, 3.986, 5.568], [0.503, 10.94, 2.305], [3.367, 2.158, 8.564], [9.297, 9.991, 0.993], [10.359, 0.113, 8.677], [5.89, 3.093, 4.877], [0.299, 3.187, 1.289], [7.957, 5.8, 3.314], [3.035, 2.085, 5.814], [9.646, 5.316, 8.235], [5.705, 10.147, 2.201], [5.327, 7.123, 1.64], [10.327, 3.541, 10.277], [7.029, 10.792, 5.703], [1.914, 10.728, 6.116], [5.374, 0.724, 4.333], [11.215, 7.872, 1.462], [5.835, 4.222, 1.916], [7.008, 0.817, 7.982], [2.994, 9.035, 2.314], [4.524, 8.732, 10.875], [1.319, 3.861, 8.674], [0.195, 5.236, 3.199], [0.83, 5.521, 11.076], [7.428, 7.332, 8.856], [3.886, 4.512, 7.262], [2.561, 6.323, 1.84], [0.618, 1.915, 7.103], [8.111, 10.346, 3.412], [2.13, 10.305, 0.036], [2.64, 7.541, 5.677], [5.989, 2.029, 10.0], [7.622, 6.284, 0.167], [0.18, 9.309, 7.382], [9.154, 2.454, 7.749], [10.027, 6.545, 10.288], [2.249, 3.655, 3.159], [4.803, 0.434, 6.807], [6.226, 8.222, 4.388], [4.787, 5.834, 5.026], [2.259, 7.81, 10.791], [10.916, 9.158, 10.197], [9.451, 1.324, 2.257], [4.539, 10.79, 9.372], [7.492, 4.177, 9.434], [8.612, 1.514, 10.549], [7.028, 5.238, 6.706], [1.915, 11.108, 8.907]], "Sr": [[1.074, 7.563, 3.536], [6.937, 8.813, 0.508], [8.898, 6.067, 5.541], [6.922, 9.472, 7.806], [1.778, 1.929, 10.523], [4.429, 2.515, 2.654]], "Ta": [[6.236, 10.089, 3.946], [0.688, 3.818, 4.306], [1.704, 4.593, 1.463], [2.462, 3.329, 7.174], [9.901, 2.439, 0.71], [1.384, 7.749, 7.111], [9.992, 2.165, 6.006], [11.146, 4.94, 9.346], [2.31, 10.897, 1.915], [5.531, 4.444, 6.155], [6.498, 1.385, 5.879], [10.179, 9.326, 5.782], [7.367, 5.129, 1.743], [3.468, 0.187, 5.361], [9.757, 10.692, 10.345], [3.081, 9.584, 9.845], [5.012, 1.241, 8.639], [0.323, 7.559, 11.011], [4.653, 7.708, 5.427], [7.769, 2.339, 9.086], [8.25, 5.951, 9.587], [9.777, 10.741, 2.596], [0.664, 0.067, 7.567], [3.715, 7.721, 1.131]]}}, "run_times": ["melt and quench on the learned potential PET-MAD-S 1.6 (with VASP's single points, to correct its pressure), 6 runs (96 atoms): 5,537 to 16,046 s each on 4 vCPUs (AMD EPYC).", "r²SCAN+rVV10 relaxation in VASP, 6 runs (96 atoms): 349 to 3,327 s each on 16 vCPUs (AMD EPYC, Intel Xeon).", "r²SCAN response to a field in VASP, 4 runs (96 atoms): 2,451 to 2,763 s each on 16 vCPUs (AMD EPYC).", "r²SCAN+rVV10 force constants in VASP, 4 runs (96 atoms): 574 to 793 s each on 16 vCPUs (AMD EPYC).", "r²SCAN+rVV10 elastic constants in VASP, 5 runs (96 atoms): 761 to 1,449 s each on 16 vCPUs (AMD EPYC, Intel Xeon).", "HSE06 levels in VASP, 4 runs (96 atoms): 266 to 360 s each on 16 vCPUs (AMD EPYC, Intel Xeon).", "r²SCAN optical spectrum in VASP, 4 runs (96 atoms): 603 to 1,015 s each on 16 vCPUs (AMD EPYC, Intel Xeon).", "r²SCAN response to a field in VASP (again, by damped steps, as the Born charges had missed their sum rule) (96 atoms): 5,346 s on 16 vCPUs (AMD EPYC).", "r²SCAN+rVV10 elastic constants in VASP, with no result: 1,889 s on 16 vCPUs (AMD EPYC)."]}